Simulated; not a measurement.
{"series": "CHNHC* → CHNC* + H*, on the clean faces of conductors", "what_changes": "the face", "about": "These values are gathered from the members' own records, and the series may have further members that aren't given here. A pair of members is compared in the methods that have both. The methods disagree on it if two put it in opposite orders, each by more than any stated margin, and it's otherwise too close to tell if one is within that margin. Signs are counted likewise. A percentage is null where the mean size is within the margin. Agreement between methods doesn't show that they're right.", "quantities": [{"quantity": "the reaction's energy, in eV", "methods_and_checks": ["Plane-wave PAW DFT. rev-vdW-DF2 made the structures and vibrations, from starts that learned potentials proposed, and r²SCAN+rVV10, optB88-vdW and RPBE are single points on those structures. optB88-vdW is close kin to rev-vdW-DF2, so their agreement shows little, and RPBE has no dispersion, so it binds large fragments too weakly. A star marks what is adsorbed. Each fragment is alone in its cell on a clean face, where a film that grows is crowded and rough. Energies are electronic, with no zero-point energy unless they say so. Against 9 binding energies of H, O and small molecules on Ru, Rh and Ir, derived from measurements, the mean absolute error was 0.33 eV (29% of the mean size) in rev-vdW-DF2, 0.49 (43%) in r²SCAN+rVV10, 0.33 (29%) in optB88-vdW and 0.29 (25%) in RPBE. In rev-vdW-DF2, all of them were too strong. RPBE's error is mostly that of NH₃ and two alkanes, which it binds too weakly or not at all. In rev-vdW-DF2, 7 differences between them of over 0.2 eV (0.61 on average) were 25% off, and 100% had the right sign. So rev-vdW-DF2 missed our pass mark (0.2 eV and 25%, with differences under 50% off and 85% right in sign). Trends between faces are barely tested. No measured case had a halogen, a precursor or a large ligand, or was on Mo or a compound."], "members": [{"member": "CoSi₂(110)", "rev-vdW-DF2": 0.31, "r²SCAN+rVV10": 0.14, "optB88-vdW": 0.35, "RPBE": 0.3}, {"member": "Ir(111)", "rev-vdW-DF2": 0.27, "r²SCAN+rVV10": 0.22, "optB88-vdW": 0.23, "RPBE": 0.24}, {"member": "Ru(10-11)", "rev-vdW-DF2": -0.07, "r²SCAN+rVV10": -0.17, "optB88-vdW": -0.07, "RPBE": -0.02}], "agreement": {"margin": 0.05, "all methods but RPBE": {"on_each_member's_sign": {"agree": 3, "disagree": 0}, "on_each_pair's_order": {"agree": 2, "disagree": 1}}, "all methods": {"on_each_member's_sign": {"agree": 2, "disagree": 0, "too_close_to_tell": 1}, "on_each_pair's_order": {"agree": 2, "disagree": 1}}, "r²SCAN+rVV10 against rev-vdW-DF2": {"on_each_member's_sign": {"agree": 3, "disagree": 0}, "on_each_pair's_order": {"agree": 2, "disagree": 0, "too_close_to_tell": 1}, "mean_difference": -0.107, "mean_absolute_difference_as_percent_of_the_mean_size": 49.2, "mean_absolute_difference_in_changes_between_members_as_percent_of_their_mean_size": 31.6}, "optB88-vdW against rev-vdW-DF2": {"on_each_member's_sign": {"agree": 3, "disagree": 0}, "on_each_pair's_order": {"agree": 2, "disagree": 0, "too_close_to_tell": 1}, "mean_difference": 0.0, "mean_absolute_difference_as_percent_of_the_mean_size": 12.3, "mean_absolute_difference_in_changes_between_members_as_percent_of_their_mean_size": 21.1}, "RPBE against rev-vdW-DF2": {"on_each_member's_sign": {"agree": 2, "disagree": 0, "too_close_to_tell": 1}, "on_each_pair's_order": {"agree": 2, "disagree": 0, "too_close_to_tell": 1}, "mean_difference": 0.00333, "mean_absolute_difference_as_percent_of_the_mean_size": 13.8, "mean_absolute_difference_in_changes_between_members_as_percent_of_their_mean_size": 21.1}}}, {"quantity": "the barrier, as the rise from the reactants to the highest of them, the top and the products, in eV", "methods_and_checks": ["Plane-wave PAW DFT. rev-vdW-DF2 made the structures and vibrations, from starts that learned potentials proposed, and r²SCAN+rVV10, optB88-vdW and RPBE are single points on those structures. optB88-vdW is close kin to rev-vdW-DF2, so their agreement shows little, and RPBE has no dispersion, so it binds large fragments too weakly. A star marks what is adsorbed. Each fragment is alone in its cell on a clean face, where a film that grows is crowded and rough. Energies are electronic, with no zero-point energy unless they say so. Against 15 barriers of small molecules on Ru, Rh, Ir and NiAl, derived from measurements (three are those of functionals that match molecular beams, one of them RPBE), the mean absolute error was 0.41 eV (46% of the mean size) in rev-vdW-DF2, 0.50 (55%) in r²SCAN+rVV10, 0.35 (39%) in optB88-vdW and 0.16 (18%) in RPBE. On average rev-vdW-DF2 put the 7 from the gas 0.56 eV (77%) too low, the 5 splittings on the surface 0.29 eV (31%) too low and the 3 recombinations 0.28 eV (22%) too high. In rev-vdW-DF2, 29 differences between them of over 0.2 eV (0.87 on average) were 58% off, and 86% had the right sign. So rev-vdW-DF2 missed our pass mark (0.2 eV and 25%, with differences under 50% off and 85% right in sign). RPBE met it. Trends between faces are barely tested. No measured case had a halogen, a precursor or a large ligand, or was on Mo or a silicide."], "members": [{"member": "CoSi₂(110)", "rev-vdW-DF2": 0.66, "r²SCAN+rVV10": 0.7, "optB88-vdW": 0.69, "RPBE": 0.68}, {"member": "Ir(111)", "rev-vdW-DF2": 1.38, "r²SCAN+rVV10": 1.34, "optB88-vdW": 1.47, "RPBE": 1.53}, {"member": "Ru(10-11)", "rev-vdW-DF2": 1.1, "r²SCAN+rVV10": 1.12, "optB88-vdW": 1.13, "RPBE": 1.11}], "agreement": {"margin": 0.05, "all methods but RPBE": {"on_each_member's_sign": {"agree": 3, "disagree": 0}, "on_each_pair's_order": {"agree": 3, "disagree": 0}}, "all methods": {"on_each_member's_sign": {"agree": 3, "disagree": 0}, "on_each_pair's_order": {"agree": 3, "disagree": 0}}, "r²SCAN+rVV10 against rev-vdW-DF2": {"on_each_member's_sign": {"agree": 3, "disagree": 0}, "on_each_pair's_order": {"agree": 3, "disagree": 0}, "mean_difference": 0.00667, "mean_absolute_difference_as_percent_of_the_mean_size": 3.2, "mean_absolute_difference_in_changes_between_members_as_percent_of_their_mean_size": 11.1}, "optB88-vdW against rev-vdW-DF2": {"on_each_member's_sign": {"agree": 3, "disagree": 0}, "on_each_pair's_order": {"agree": 3, "disagree": 0}, "mean_difference": 0.05, "mean_absolute_difference_as_percent_of_the_mean_size": 4.8, "mean_absolute_difference_in_changes_between_members_as_percent_of_their_mean_size": 8.3}, "RPBE against rev-vdW-DF2": {"on_each_member's_sign": {"agree": 3, "disagree": 0}, "on_each_pair's_order": {"agree": 3, "disagree": 0}, "mean_difference": 0.06, "mean_absolute_difference_as_percent_of_the_mean_size": 5.7, "mean_absolute_difference_in_changes_between_members_as_percent_of_their_mean_size": 19.4}}}]}